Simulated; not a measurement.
{"formula": "SiC", "space_group": "P3m1", "property": "elastic stiffness", "method": {"name": "r²SCAN, from the stresses under strains of about 1% with the atoms relaxed, at 0 K", "program": "our DFT code", "known_error": "In our tests of r²SCAN on semiconductors and insulators without moments, the bulk modulus was typically 6% from the measured one (167 crystals), and the shear modulus 4%, mostly too high (57)."}, "notes": ["The constants are the independent ones, in Voigt's notation, with x along a and y in the plane of a and b.", "The first three moduli are a polycrystal's, as Hill's means of Reuss's and Voigt's bounds, and they give the sound speeds and the Debye temperature. The hydrostatic bulk modulus is a single crystal's, in the limit of zero pressure. The minimum conductivity is Cahill's estimate of what vibrations alone would carry in the same solid fully disordered, at high temperature, and isn't the crystal's.", "An elastically stable crystal can still have unstable vibrations.", "The remaining notes are on the crystal's structure and ground state.", "The gap in r²SCAN is typically 20 to 30% too narrow, by our tests."], "caution": "The crystal's structure or ground state is in some doubt; see the notes after the results.", "structure": {"cell": {"a": 3.079, "c": 35.243}, "sites": [["Si", "1a", 0, 0, 0], ["Si", "1a", 0, 0, 0.143], ["Si", "1a", 0, 0, 0.3572], ["Si", "1a", 0, 0, 0.5714], ["Si", "1a", 0, 0, 0.7143], ["Si", "1b", "1/3", "2/3", 0.0715], ["Si", "1b", "1/3", "2/3", 0.2857], ["Si", "1b", "1/3", "2/3", 0.4286], ["Si", "1b", "1/3", "2/3", 0.6429], ["Si", "1b", "1/3", "2/3", 0.8572], ["Si", "1c", "2/3", "1/3", 0.2143], ["Si", "1c", "2/3", "1/3", 0.5], ["Si", "1c", "2/3", "1/3", 0.7857], ["Si", "1c", "2/3", "1/3", 0.9286], ["C", "1a", 0, 0, 0.0536], ["C", "1a", 0, 0, 0.1965], ["C", "1a", 0, 0, 0.4109], ["C", "1a", 0, 0, 0.6249], ["C", "1a", 0, 0, 0.7679], ["C", "1b", "1/3", "2/3", 0.1252], ["C", "1b", "1/3", "2/3", 0.3392], ["C", "1b", "1/3", "2/3", 0.4822], ["C", "1b", "1/3", "2/3", 0.6966], ["C", "1b", "1/3", "2/3", 0.9109], ["C", "1c", "2/3", "1/3", 0.2679], ["C", "1c", "2/3", "1/3", 0.5536], ["C", "1c", "2/3", "1/3", 0.8392], ["C", "1c", "2/3", "1/3", 0.9822]], "relaxed_in": "r²SCAN", "starting_structure": "a measured one from the Crystallography Open Database"}, "values": {"bulk_modulus_GPa": 228, "shear_modulus_GPa": 203, "young_modulus_GPa": 469, "poisson_ratio": 0.16, "elastically_stable": true, "elastic_constants_GPa": {"C11": 522, "C12": 110, "C13": 51.9, "C33": 575, "C44": 175, "C14": -0.1}, "density_g_per_cm3": 3.22, "hydrostatic_bulk_modulus_GPa": 228, "bulk_modulus_bounds_GPa": [228, 228], "shear_modulus_bounds_GPa": [201, 205], "universal_anisotropy_index": 0.11, "bulk_over_shear_modulus": 1.12, "young_moduli_along_x_y_z_GPa": [496, 496, 567], "linear_compressibilities_along_x_y_z_per_TPa": [1.46, 1.46, 1.48], "longitudinal_sound_speed_km_per_s": 12.4, "transverse_sound_speed_km_per_s": 7.93, "mean_sound_speed_km_per_s": 8.72, "debye_temperature_K": 1192, "minimum_lattice_thermal_conductivity_W_per_m_K": 3.3}, "measured": ["Measured on SiC (3C, F-43m): Debye temperature 1200 K (quoted as acoustic-phonon Debye temperature, approximate).", "Measured on SiC (3C, F-43m): Debye temperature 1200 K (300 K).", "Measured on SiC (P63mc): Poisson's ratio 0.17 (ceramic, X-ray elastic constant from (2.0.15) plane, sintered, textured, X-ray diffraction under bending).", "Measured on SiC (phase not stated): Poisson's ratio 0.17 (ceramic grade SiC-1).", "Measured on SiC (α, P63mc): Poisson's ratio 0.19 (ceramic).", "Measured on SiC (α, hexagonal, P63mc): Young's modulus 480 GPa.", "Measured on SiC (phase not stated): Young's modulus 420 GPa (fibre).", "Measured on SiC (phase not stated): Young's modulus 450 GPa (ceramic, 298 K).", "Measured on SiC (phase not stated): bulk modulus 227 GPa.", "Measured on SiC (β (cubic), F-43m): bulk modulus 224 GPa.", "Measured on SiC (zinc-blende (B3, 3C), F-43m): bulk modulus 228 GPa (powder, 300 K, in situ synchrotron XRD).", "Measured on SiC (4-layer polytype, P63mc): density 3.21 g/cm³ (ceramic, sintered, mixed 4H/6H, powder with 0.6 wt% O).", "Measured on SiC (α, P63mc): density 3.15 g/cm³ (single crystal, whisker).", "Measured on SiC (2H wurtzite, P63mc): density 3.2 g/cm³ (single crystal, X-ray density, X-ray diffraction).", "Measured on SiC (phase not stated): longitudinal speed of sound 11.99 km/s (ceramic, armour-grade tile, density 3.152 g/cm3, ultrasonic).", "Measured on SiC (phase not stated): longitudinal speed of sound 12.18 km/s (ceramic, SiC-B grade, density 3.23 g/cm3).", "Measured on SiC (phase not stated): longitudinal speed of sound 12.2 km/s (ceramic, average over several tests, plate impact tests).", "Measured on SiC (phase not stated): shear modulus 165 GPa.", "Measured on SiC (phase not stated): shear modulus 170 GPa (ceramic, sintered plate, average of nine points, ultrasonic pulse-echo).", "Measured on SiC (alpha, P63mc): shear modulus 192 GPa (293 K).", "Measured on SiC (P63mc): transverse speed of sound 7.62 km/s (ceramic, pressureless sintered Regular Hexoloy, residual porosity, density 3.152 g/cm3, ultrasonic).", "Measured on SiC (phase not stated): transverse speed of sound 7.57 km/s (typical polycrystalline ceramic, density 3.16 g/cm3).", "Measured on SiC (phase not stated): transverse speed of sound 7.6 km/s (macroscopically isotropic)."], "ground_state": {"method": "r²SCAN", "program": "our DFT code", "energy_above_hull_meV_per_atom": 0, "magnetic_order": "none"}, "notes_on_the_results": {"notes": ["The remaining notes are on the crystal's structure and ground state.", "Another structure of this formula is level with the crystal within the error of its estimate. The estimate rests on a stored DFT result in VASP's r²SCAN, shifted by a fit to the scale of our DFT code's r²SCAN. Only the shift depends on a structure that a learned potential relaxed."]}, "run_times": {"this_property": ["Our DFT code, r²SCAN relaxation in a fixed cell for the elastic constants, 5 runs (28 atoms, 100 k-points): from 7 s (1 step) to 22 s (4 steps) on 16 vCPUs (AMD EPYC), summing to 89 s."]}}